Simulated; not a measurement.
{"formula": "Sr3NbO6", "space_group": "P2_1/c", "property": "dielectric response", "method": {"name": "PBEsol perturbation theory, at 0 K", "program": "dft", "known_error": "In our tests of PBEsol on magnetic insulators, nearly all with a U, the electronic permittivity was typically 17% above the measured one (17 crystals, whose mean errors ran from 5 to 40%), and the static one typically 15% off, mostly too high, and at worst by about 43% (19, many measured at room temperature)."}, "notes": ["HSE06, or a U, can also open a gap in a crystal that is really a metal, and an insulator's response then doesn't apply to it.", "The remaining notes are on the crystal's structure and ground state.", "r²SCAN can give a metal moments that are too large, or that the real one lacks, and can choose the wrong order."], "caution": "Some of these results are doubtful; see the notes after them.", "structure": {"cell": {"a": 5.885, "b": 6.162, "c": 10.211, "beta": 124.61}, "sites": [["Sr", "2a", 0, 0, 0], ["Sr", "4e", 0.2222, 0.0544, 0.7414], ["Nb", "2d", 0.5, 0, 0.5], ["O", "4e", 0.1797, 0.1767, 0.4521], ["O", "4e", 0.258, 0.7353, 0.4289], ["O", "4e", 0.3923, 0.054, 0.2791]], "relaxed_in": "r²SCAN", "starting_structure": "a calculated one from the Alexandria database"}, "values": {"static_permittivity": null, "electronic_permittivity": null, "ionic_permittivity": null, "refractive_index": null, "principal_refractive_indices": null, "birefringence": null, "reflectance_below_the_gap": null, "electronic_polarisability_Å3_per_formula_unit": null, "static_permittivity_tensor": null, "electronic_permittivity_tensor": null, "born_charges_e": null, "infrared_active_frequencies_cm-1": null, "permittivity_that_each_adds": null, "other_optical_frequencies_cm-1": null, "highest_polar_longitudinal_frequency_cm-1": null}, "ground_state": {"method": "r²SCAN", "program": "dft", "energy_above_hull_meV_per_atom": 93, "magnetic_order": "ferromagnetic", "kind_of_order_is_decided_in_this_method": false}, "notes_on_the_results": {"notes": ["No permittivity is given. In r²SCAN the gap is under 0.3 eV, so the crystal was relaxed again in PBEsol. These results are for that crystal, and the structure that is given is the one from which it began. The new cell is 2.0% smaller. In PBEsol the crystal has no gap, so it screens a steady field completely.", "The crystal has no gap in r²SCAN, and a separate run found one of 0.36 eV in HSE06.", "The remaining notes are on the crystal's structure and ground state.", "The magnetic order is undecided, since the lowest states are too close to rank with confidence.", "The crystal's carriers and moments are those of holes in its anions' p bands. A functional without exact exchange spreads such holes too far, and so can a hybrid on the same symmetric structure. A real crystal would probably trap them, on single anions or in bonds between two, and not be a magnetic metal."]}, "run_times": {"this_property": ["PBEsol single point (20 atoms, 36 k-points, spin-polarised): 14 s on 4 vCPUs (AMD EPYC).", "PBEsol single point (20 atoms, 280 k-points, spin-polarised): 24 s on 16 vCPUs (AMD EPYC).", "PBEsol relaxation (20 atoms, 126 k-points, spin-polarised, 6 steps): 24 s on 16 vCPUs (AMD EPYC).", "PBEsol single point with band energies, 2 runs (20 atoms, 280 k-points, spin-polarised): 20 s (bands at 10 k-points) and 48 s (bands at 224 k-points) on 16 vCPUs (AMD EPYC).", "Together these used 32 vCPU-minutes."]}}